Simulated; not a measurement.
{"formula": "LaNi5", "space_group": "P6/mmm", "property": "relaxed structure and ground state", "method": {"name": "HSEsol", "program": "dft", "in_general": "The crystal is relaxed with density functional theory in a plane-wave PAW code, using HSEsol, a hybrid of PBEsol with a quarter of exact exchange at short range, with spin. DFT starts from a learned potential's guess (PET-MAD or PET-OMat) where that lies near the starting structure, and from the starting structure too where the guess goes far. A few collinear magnetic orders are tried wherever a moment survives, and the relaxation keeps the starting symmetry unless such an order lowers it. All this is at 0 K, for perfectly ordered crystals, without zero-point energy, spin–orbit coupling, a Hubbard U or long-range dispersion forces. Here r²SCAN relaxes each crystal first and searches its magnetic orders. HSEsol then relaxes it again on a coarser k-mesh, and its energy is corrected to the usual mesh by the change that r²SCAN shows between the two. In HSE06, where we tested it, that leaves an error of about 2 meV per atom in an insulator, and up to 20 in a metal. Where both functionals give a crystal no moments and a gap of over 0.15 eV, and r²SCAN shows that the coarser mesh displaces its structure, that is corrected in the same way.", "caveats": ["Elemental Ni's magnetic order and energy are in doubt, since its d orbitals have several states. In our tests in HSE06, a ferromagnet of lower symmetry lay 0.05 eV per atom below the cubic one that was compared.", "In a magnetic alloy or element, HSEsol has several states of the d orbitals, and one of lower symmetry may lie below this one. In our tests in HSE06 one did in four of eight such metals, by 0.04 to 0.21 eV per atom.", "HSEsol keeps HSE06's screening length, which HSE06's authors chose partly by its agreement with 13 solids' measured band gaps."]}, "notes": ["HSEsol began from r²SCAN's result, and ran on a coarser k-mesh. Its energy is corrected to the usual mesh by the change that r²SCAN shows between the two, which in a metal leaves it uncertain by 5 to 20 meV per atom.", "Elemental Ni's magnetic order and energy are in doubt, since its d orbitals have several states. In our tests in HSE06, a ferromagnet of lower symmetry lay 0.05 eV per atom below the cubic one that was compared."], "values": {"volume_Å3_per_atom": 13.8, "density_g_per_cm3": 8.67, "formation_energy_eV_per_atom": -0.288, "band_gap_eV": 0.0, "magnetic_order": "ferromagnetic", "net_spin_moment_μB_per_formula_unit": 1.58, "largest_atomic_spin_moment_μB": 0.69}, "structure": {"cell": {"a": 4.847, "c": 4.071}, "sites": [["La", "1a", 0, 0, 0], ["Ni", "2c", "1/3", "2/3", 0], ["Ni", "3g", 0.5, 0, 0.5]], "relaxed_in": "HSEsol", "starting_structure": "a measured one from the Crystallography Open Database", "before_relaxation": {"space_group": "P6/mmm", "cell": {"a": 5.013, "c": 3.987}, "sites": [["La", "1a", 0, 0, 0], ["Ni", "2c", "1/3", "2/3", 0], ["Ni", "3g", 0.5, 0, 0.5]]}}, "measured": ["Measured at an unlisted temperature: a = 5.013 Å and c = 3.987 Å (Kisi et al., Journal of Alloys and Compounds, 1992; COD 1000025). The relaxed volume is 4.5% smaller."], "notes_on_the_results": {"notes": ["Relaxed LaNi₅: space group P6/mmm, 6 atoms in the primitive cell, 13.80 Å³ per atom, 8.67 g/cm³", "Neighbours: La has 18 Ni (6 at 2.80 and 12 at 3.16 Å). Ni1 has 9 Ni (6 at 2.47 and 3 at 2.80 Å) and 3 La at 2.80 Å. Ni2 has 8 Ni (4 at 2.42 and 4 at 2.47 Å) and 4 La at 3.16 Å [icosahedron].", "Formation energy: −0.288 eV per atom, from double hcp La (space group P6_3/mmc) and ferromagnetic fcc Ni (space group Fm-3m).", "Magnetism: ferromagnetic, with a net moment of 1.58 μB per formula unit (μ₀M = 0.223 T). The moments within atomic spheres, whose radii are about 0.4 of each atom's shortest bond and so grow with it, are La −0.08, Ni1 0.04, Ni2 0.69 μB. This order is the lowest that a search in r²SCAN found from 11 collinear starts. In r²SCAN itself, the best order with opposed spins lies 25 meV per Ni above parallel spins.", "A second start, with a U on the open shells, didn't converge in at least one of the states that were compared. So a lower state may have been missed, which can lie 0.2 eV per atom below this one. In a magnetic alloy or element, HSEsol has several states of the d orbitals, and one of lower symmetry may lie below this one. In our tests in HSE06 one did in four of eight such metals, by 0.04 to 0.21 eV per atom.", "r²SCAN had relaxed the crystal to 13.99 Å³ per atom.", "Band gap (HSEsol): none, so it is a metal."]}, "run_times": {"this_calculation": ["r²SCAN single point, 13 runs: from 4 s (6 atoms, 150 k-points, spin-polarised) to 51 s (12 atoms, 216 k-points, spin-polarised, light settings) on 4 vCPUs, summing to 3.8 min.", "r²SCAN single point (12 atoms, 240 k-points, spin-polarised, light settings): 25 s on 16 vCPUs (Intel Xeon).", "r²SCAN relaxation (6 atoms, 640 k-points, spin-polarised, 4 steps): 18 s on 4 vCPUs (Intel Xeon 6975P-C).", "r²SCAN single point, 5 runs (6 atoms, spin-polarised): from 22 s (441 k-points, light settings) to 81 s (1,200 k-points) on 4 vCPUs, summing to 3.7 min.", "r²SCAN single point, 2 runs (12 atoms, spin-polarised): 14 s (245 k-points, light settings) and 39 s (504 k-points) on 16 vCPUs.", "r²SCAN relaxation (12 atoms, 504 k-points, spin-polarised, 5 steps): 7.2 min on 16 vCPUs (Intel Xeon).", "HSEsol single point (6 atoms, 252 k-points, spin-polarised): 2.8 min on 16 vCPUs (AMD EPYC).", "HSEsol single point (12 atoms, 126 k-points, spin-polarised): 11 min on 32 vCPUs (AMD EPYC).", "HSEsol single point, with its SCF unconverged, 2 runs (6 atoms, 252 k-points, spin-polarised): 33 to 64 s each on 16 vCPUs (AMD EPYC).", "HSEsol single point, with its SCF unconverged, 2 runs (12 atoms, 126 k-points, spin-polarised): 96 s to 2.6 min each on 32 vCPUs (AMD EPYC).", "HSEsol relaxation (6 atoms, 252 k-points, spin-polarised, 6 steps): 20 min on 16 vCPUs (Intel Xeon).", "Together these used 17 vCPU-hours."]}}